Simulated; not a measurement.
{"formula": "Ca4PtSn3", "space_group": "Pmm2", "property": "Mössbauer parameters", "of": {"nucleus": "119Sn"}, "method": {"name": "r²SCAN", "program": "dft", "known_error": "In our tests its isomer shifts missed 27 measured ones by 0.12 mm/s on average, and its splittings were typically a quarter off, and too large for tin(II)."}, "notes": ["The parameters are for atoms at rest. Velocities are for the γ ray of 23.87 keV. The splitting has the sign of eQVzz, for the excited level's tabulated quadrupole moment Q of −132 mb (Stone, IAEA, INDC(NDS)-0833, 2021). A site's number counts its element's sites in the structure's order.", "The isomer shift is against CaSnO₃ or SnO₂, from the density at the nucleus by a straight line that is fitted to the measured shifts of 27 sites. How well it ranks similar crystals hasn't been tested.", "Spin–orbit coupling is left out, which can move the gradients at and beside Pt and Sn. In our tests it moved some heavy elements' by next to nothing, and Bi's in Bi₂Se₃ by over half."], "structure": {"cell": {"a": 4.392, "b": 4.712, "c": 11.163}, "sites": [["Ca", "1a", 0, 0, 0], ["Ca", "1b", 0, 0.5, 0.4631], ["Ca", "1c", 0.5, 0, 0.6998], ["Ca", "1d", 0.5, 0.5, 0.205], ["Pt", "1a", 0, 0, 0.2717], ["Sn", "1b", 0, 0.5, 0.7528], ["Sn", "1c", 0.5, 0, 0.4043], ["Sn", "1d", 0.5, 0.5, 0.9217]], "relaxed_in": "r²SCAN", "starting_structure": "a calculated one from the Alexandria database"}, "values": {"sites": {"Sn1": {"isomer_shift_mm_per_s": 1.98, "quadrupole_splitting_mm_per_s": 1.27, "Vzz_1e21_V_per_m2": -14.8, "asymmetry": 0.48, "Vzz_axis": "along b"}, "Sn2": {"isomer_shift_mm_per_s": 1.84, "quadrupole_splitting_mm_per_s": 0.86, "Vzz_1e21_V_per_m2": -10.3, "asymmetry": 0.22, "Vzz_axis": "along b"}, "Sn3": {"isomer_shift_mm_per_s": 1.98, "quadrupole_splitting_mm_per_s": 1.31, "Vzz_1e21_V_per_m2": -14.6, "asymmetry": 0.73, "Vzz_axis": "along b"}}, "mean_isomer_shift_mm_per_s": 1.93}, "ground_state": {"method": "r²SCAN", "program": "dft", "energy_above_hull_meV_per_atom": 85, "magnetic_order": "none"}, "notes_on_the_results": {"notes": ["By Löwdin's projections, Sn1's valence shell holds 1.43 s and 3.18 p electrons, of which the p orbital along the axis of Vzz holds 1.26 electrons, and the two across it 0.96 each on average; Sn2's valence shell holds 1.45 s and 3.33 p electrons, of which the p orbital along the axis of Vzz holds 1.25 electrons, and the two across it 1.04 each on average; Sn3's valence shell holds 1.42 s and 3.18 p electrons, of which the p orbital along the axis of Vzz holds 1.26 electrons, and the two across it 0.96 each on average. These counts move charge from anions to cations, so they compare only between sites with like neighbours, and to about 0.03 electron. In our tests such counts followed large changes of a gradient, but not always those of about 10%. In a few test crystals an s electron was worth about +3.6 mm/s of shift, and a p electron −0.4."]}, "run_times": {"this_property": ["r²SCAN single point with electric field gradients, 2 runs (8 atoms): 26 s (840 k-points) and 48 s (1,800 k-points) on 16 vCPUs (Intel Xeon).", "r²SCAN single point (8 atoms, 384 k-points): 61 s on 4 vCPUs (Intel Xeon).", "Together these used 24 vCPU-minutes."]}}